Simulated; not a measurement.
{"series": "TaCl5* → TaCl4* + Cl* on Al₃Ta(110)", "what_changes": "the layer that covers the face", "about": "These values are gathered from the members' own records, and the series may have further members that aren't given here. A pair of members is compared in the methods that have both. The methods disagree on it if two put it in opposite orders, each by more than any stated margin, and it's otherwise too close to tell if one is within that margin. Signs are counted likewise. A percentage is null where the mean size is within the margin. Agreement between methods doesn't show that they're right.", "quantities": [{"quantity": "the top above the free molecule, in eV", "methods_and_checks": ["Plane-wave PAW DFT. rev-vdW-DF2 made the structures and vibrations, from starts that learned potentials proposed, and r²SCAN+rVV10, optB88-vdW and RPBE are single points on those structures. optB88-vdW is close kin to rev-vdW-DF2, so their agreement shows little. RPBE has no dispersion, so it binds large fragments too weakly, to the slab and to each other. A star marks what is adsorbed. Energies are electronic, with no zero-point energy unless they say so. PET-MAD ran with D3 dispersion. A covered cell keeps its whole layer, and no barrier to getting through that is counted. Against 15 barriers of small molecules on Ru, Rh, Ir and NiAl, derived from measurements (three are those of functionals that match molecular beams, one of them RPBE), the mean absolute error was 0.41 eV (46% of the mean size) in rev-vdW-DF2, 0.50 (55%) in r²SCAN+rVV10, 0.35 (39%) in optB88-vdW and 0.16 (18%) in RPBE. On average rev-vdW-DF2 put the 7 from the gas 0.56 eV (77%) too low, the 5 splittings on the surface 0.29 eV (31%) too low and the 3 recombinations 0.28 eV (22%) too high. In rev-vdW-DF2, 29 differences between them of over 0.2 eV (0.87 on average) were 58% off, and 86% had the right sign. So rev-vdW-DF2 missed our pass mark (0.2 eV and 25%, with differences under 50% off and 85% right in sign). RPBE met it. Trends between faces are barely tested. No measured case had a halogen, a precursor or a large ligand, or was on Mo or a silicide. That check is of clean faces. Among spectators only two values were checked, water's binding among O on Ru and CO's barrier to burning among O on Rh (with 0.44 of a layer, against the measured 0.5), and the mean absolute error was 0.18 eV (20% of the mean size) in rev-vdW-DF2, 0.33 (37%) in r²SCAN+rVV10, 0.18 (21%) in optB88-vdW and 0.27 (30%) in RPBE. These are too few for a pass."], "members": [{"member": "none", "rev-vdW-DF2": -2.02, "r²SCAN+rVV10": -2.21, "optB88-vdW": -2.03, "RPBE": -0.62}, {"member": "CH3CH(CH2)CH3*, 5 in the cell, or 3.6 a nm² (CH3CH(CH2)CH3 is isobutyl, C4H9)", "note": "Its own record lists doubts. ", "rev-vdW-DF2": -0.13, "r²SCAN+rVV10": -0.35, "optB88-vdW": -0.23, "RPBE": 3.0}, {"member": "I*, 6 in the cell, or 4.3 a nm²", "note": "Its own record lists doubts.", "rev-vdW-DF2": -0.19, "r²SCAN+rVV10": -0.21, "optB88-vdW": -0.36, "RPBE": 1.08}, {"member": "C2H5*, 7 in the cell, or 5.0 a nm²", "note": "In DFT a rough band between a minimum of the reactants and one of the products showed no saddle above both, so the top is the highest minimum on it. Its own record lists doubts. ", "rev-vdW-DF2": 0.47, "r²SCAN+rVV10": 0.31, "optB88-vdW": 0.32, "RPBE": 1.42}, {"member": "CH3*, 10 in the cell, or 7.2 a nm²", "note": "On the lowest proposed path DFT couldn't converge this step's saddle, so the barrier is only an estimate, which may be too high or too low. Its own record lists doubts. ", "r²SCAN+rVV10": 0.18, "optB88-vdW": 0.31, "RPBE": 1.37}, {"member": "Cl*, 10 in the cell, or 7.2 a nm²", "note": "Its own record lists doubts.", "r²SCAN+rVV10": 0.58, "optB88-vdW": 0.41, "RPBE": 2.58}, {"member": "Al*, 24 in the cell, or 17.2 a nm²", "note": "In DFT a rough band between a minimum of the reactants and one of the products showed no saddle above both, so the top is the highest minimum on it. Its own record lists doubts.", "rev-vdW-DF2": -0.88, "r²SCAN+rVV10": -0.93, "optB88-vdW": -0.95, "RPBE": 0.64}, {"member": "H*, 24 in the cell, or 17.2 a nm²", "note": "Its own record lists doubts.", "rev-vdW-DF2": -1.49, "r²SCAN+rVV10": -1.71, "optB88-vdW": -1.62, "RPBE": -0.23}, {"member": "Ta*, 25 in the cell, or 17.9 a nm²", "note": "Its own record lists doubts.", "rev-vdW-DF2": -6.73, "r²SCAN+rVV10": -7.75, "optB88-vdW": -6.61, "RPBE": -4.87}]}]}